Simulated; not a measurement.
{"formula": "Th3Co3Sb4", "space_group": "I-43d", "property": "Bader charges", "method": {"name": "r²SCAN, with Bader's analysis of the density", "program": "our DFT code", "known_error": "In our tests on over 100 crystals, our DFT code's and VASP's mean charges of an element differed by 0.01 e in the median, and by about 0.3 e at most, in perchlorates, where our DFT code's match a calculation with all the electrons."}, "notes": ["A Bader charge is not an oxidation state: in a salt it's usually smaller, and in an alloy it also counts how the atoms share the space.", "Our own script averages the atoms' charges, and gives any maximum of the density on a bond between two like atoms of a non-metal or metalloid to those atoms.", "Electrons between the atoms, as in an electride, count as an atom's unless the density has a maximum there.", "The values leave out spin–orbit coupling.", "The remaining notes are on the crystal's structure and ground state.", "r²SCAN puts the magnetic metals Cr, Fe and Co too low in energy beside many of their compounds, so one that has been made can seem unstable, most of all where that element is among its competing phases.", "r²SCAN can give a metal moments that are too large, or that the real one lacks, and can choose the wrong order."], "values": {"mean_charges_e": {"Th": 1.67, "Co": -0.6, "Sb": -0.8}, "mean_basin_volumes_Å3": {"Th": 22.5, "Co": 15.5, "Sb": 27.4}}, "structure": {"cell": {"a": 9.637}, "sites": [["Th", "12a", 0.375, 0, 0.25], ["Co", "12b", 0.875, 0, 0.25], ["Sb", "16c", 0.0768, 0.0768, 0.0768]], "relaxed_in": "r²SCAN", "starting_structure": "a measured one from the Crystallography Open Database"}, "ground_state": {"method": "r²SCAN", "program": "our DFT code", "energy_above_hull_meV_per_atom": 67, "magnetic_order": "ferromagnetic"}, "run_times": {"this_property": ["Our DFT code, r²SCAN single point with Bader charges (20 atoms, 6×6×6 k-mesh, spin-polarised): 93 s on 16 vCPUs (AMD EPYC)."]}}